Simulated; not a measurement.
{"formula": "BaO", "space_group": "P6_3/mmc", "property": "elastic stiffness", "method": {"name": "r²SCAN, from the stresses under strains of about 1% with the atoms relaxed, at 0 K", "program": "dft", "known_error": "In our tests of r²SCAN on semiconductors and insulators without moments, the bulk modulus was typically 6% from the measured one (167 crystals), and the shear modulus 4%, mostly too high (57)."}, "notes": ["The constants are the independent ones, in Voigt's notation, with x along a and y in the plane of a and b.", "The first three moduli are a polycrystal's, as Hill's means of Reuss's and Voigt's bounds, and they give the sound speeds and the Debye temperature. The hydrostatic bulk modulus is a single crystal's, in the limit of zero pressure. The minimum conductivity is Cahill's estimate of what vibrations alone would carry in the same solid fully disordered, at high temperature, and isn't the crystal's.", "An elastically stable crystal can still have unstable vibrations.", "The remaining notes are on the crystal's structure and ground state.", "The gap in r²SCAN is typically 20 to 30% too narrow, by our tests."], "structure": {"cell": {"a": 3.865, "c": 52.048}, "sites": [["Ba", "2a", 0, 0, 0], ["Ba", "2c", "1/3", "2/3", 0.25], ["Ba", "4e", 0, 0, 0.1252], ["Ba", "4f", "1/3", "2/3", 0.0626], ["Ba", "4f", "1/3", "2/3", 0.6874], ["O", "4e", 0, 0, 0.2184], ["O", "4f", "1/3", "2/3", 0.1563], ["O", "4f", "1/3", "2/3", 0.531], ["O", "4f", "1/3", "2/3", 0.5942]], "relaxed_in": "r²SCAN", "starting_structure": "a calculated one from the Materials Project"}, "values": {"bulk_modulus_GPa": 74.9, "shear_modulus_GPa": 31.2, "young_modulus_GPa": 82.1, "poisson_ratio": 0.32, "elastically_stable": true, "elastic_constants_GPa": {"C11": 116, "C12": 56.5, "C13": 46.9, "C33": 142, "C44": 27.0}, "density_g_per_cm3": 6.05, "hydrostatic_bulk_modulus_GPa": 74.8, "bulk_modulus_bounds_GPa": [74.8, 75.0], "shear_modulus_bounds_GPa": [30.6, 31.7], "universal_anisotropy_index": 0.19, "bulk_over_shear_modulus": 2.4, "young_moduli_along_x_y_z_GPa": [84.2, 84.2, 116], "linear_compressibilities_along_x_y_z_per_TPa": [4.72, 4.72, 3.94], "longitudinal_sound_speed_km_per_s": 4.39, "transverse_sound_speed_km_per_s": 2.27, "mean_sound_speed_km_per_s": 2.54, "debye_temperature_K": 274, "minimum_lattice_thermal_conductivity_W_per_m_K": 0.65}, "measured": ["Measured on BaO (rock salt, Fm-3m): Debye temperature 370 K (calorimetric, from very high temperature heat capacity).", "Measured on BaO (rock salt, Fm-3m): Debye temperature 297 K (296 K, from elastic constants, Hill average of single-crystal constants).", "Measured on BaO (rock salt, Fm-3m): Poisson's ratio 0.282 (280 K, adiabatic, Hill average of single-crystal constants, ultrasonic pulse).", "Measured on BaO (rock salt, Fm-3m): Poisson's ratio 0.297 (298 K, adiabatic, Hill average of single-crystal constants, ultrasonic pulse).", "Measured on BaO (rock salt, Fm-3m): Poisson's ratio 0.256 (single crystal, 298 K, Hill average from single-crystal constants, ultrasonic pulse).", "Measured on BaO (Fm-3m): bulk modulus 72 GPa (adiabatic).", "Measured on BaO (NaCl type, Fm-3m): bulk modulus 69 GPa (mean cation polyhedral modulus, equals crystal's by symmetry).", "Measured on BaO (NaCl type, Fm-3m): bulk modulus 69 GPa.", "Measured on BaO (halite, Fm-3m): density 6.09 g/cm³ (calculated from molar volume).", "Measured on BaO (cubic, Fm-3m): density 5.992 g/cm³ (single crystal, 298 K).", "Measured on BaO (Fm-3m): density 5.992 g/cm³.", "Measured on BaO (rock salt, Fm-3m): longitudinal speed of sound 4.489 km/s (280 K, adiabatic, Hill average of single-crystal constants, ultrasonic pulse).", "Measured on BaO (rock salt, Fm-3m): longitudinal speed of sound 4.528 km/s (296 K, adiabatic, Hill average of single-crystal constants, ultrasonic pulse).", "Measured on BaO (rock salt, Fm-3m): shear modulus 35.55 GPa (single crystal, 298 K, Hill average from single-crystal constants, ultrasonic pulse).", "Measured on BaO (Fm-3m): shear modulus 35.4 GPa.", "Measured on BaO (Fm-3m): shear modulus 36.7 GPa.", "Measured on BaO (rock salt, Fm-3m): transverse speed of sound 2.43 km/s (polycrystal).", "Measured on BaO (rock salt, Fm-3m): transverse speed of sound 2.476 km/s (296 K, adiabatic, Hill average of single-crystal constants, ultrasonic pulse)."], "ground_state": {"method": "r²SCAN", "program": "dft", "energy_above_hull_meV_per_atom": 10, "magnetic_order": "none"}, "notes_on_the_results": {"notes": ["The remaining notes are on the crystal's structure and ground state.", "The crystal's relaxation began in space group Cmcm with 32 atoms in the primitive cell, and ended within 0.03 Å of the higher symmetry of space group P6_3/mmc.", "The crystal lies 10 meV per atom above another structure of this formula, a measured one (COD 9008599) in space group Fm-3m."]}, "run_times": {"this_property": ["r²SCAN relaxation in a fixed cell for the elastic constants, 7 runs (32 atoms, 64 k-points): from 19 s (1 step) to 53 s (5 steps) on 16 vCPUs (AMD EPYC), summing to 5.2 min."]}}